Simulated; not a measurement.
{"formula": "AuSb2", "space_group": "Pa-3", "property": "phonon-limited electrical resistivity", "method": {"name": "Harmonic phonons and their coupling to the electrons by linear response in PBEsol, with spin–orbit coupling, and then the Boltzmann equation, whose result our own script scales to the converged plasma energy", "program": "dft", "known_error": "In our tests on 16 heavy metals it gave 0.6 to 1.3 times the measured resistivities, and typically 0.85 times."}, "notes": ["The mesh of phonons stands for a supercell 12 Å wide. The electrons' smearing of 0.4 eV, with which the phonons were calculated, can hide a weak charge-density wave. For the sums over the Fermi surface, the phonons and their coupling were interpolated onto a much denser mesh.", "The wire is a square one along an edge of the cubic cell, whose walls scatter every electron diffusely. Wires in other directions may differ: in our two tests on cubic metals, they gave up to 7% more in NiAl, and about twice as much in ReO₃.", "In our tests on 19 superconductors, which were without spin–orbit coupling, λ in PBEsol missed the value inferred from experiment by a factor of 1.4 on average.", "It's in PBEsol since we don't run r²SCAN's linear response with spin–orbit coupling."], "caution": "Some of these results are doubtful; see the notes after them.", "values": {"resistivity_300K_microohm_cm": 24, "resistivity_rise_300K_percent_per_K": 0.34, "resistivity_77K_microohm_cm": 5.3, "resistivity_of_8nm_wire_along_best_of_three_axes_300K_microohm_cm": 52, "current_weighted_mean_free_path_300K_nm": 7.7, "drude_lifetime_300K_fs": 9.3, "electronic_thermal_conductivity_by_wiedemann_franz_300K_W_per_m_K": 30, "plasma_energy_eV": 4.7, "root_mean_square_fermi_speed_1e6_m_per_s": 0.73, "states_of_both_spins_at_fermi_level_per_eV_per_atom": 0.39, "electron_phonon_coupling_lambda": 0.45, "transport_electron_phonon_coupling": 0.46, "phonon_energy_below_which_half_of_the_transport_coupling_lies_meV": 6.6, "phonon_energy_below_which_half_of_the_resistivity_at_77K_lies_meV": 6.4}, "structure": {"cell": {"a": 6.734}, "sites": [["Au", "4a", 0, 0, 0], ["Sb", "8c", 0.3764, 0.3764, 0.3764]], "relaxed_in": "r²SCAN", "starting_structure": "a measured one from the Crystallography Open Database"}, "ground_state": {"method": "r²SCAN", "program": "dft", "energy_above_hull_meV_per_atom": 0, "magnetic_order": "none"}, "notes_on_the_results": {"notes": ["The values aren't for the structure given, but for the one to which it relaxes again in PBEsol without spin–orbit coupling, where its volume is 2.7% smaller.", "In μΩ cm, the resistivity is 1207 times the transport coupling, λ_tr, over the square of the plasma energy in eV, times 0.99 for how fully 300 K excites the phonons, and times 0.97 for the rest: the current favours the states that scatter least, and the bands change within kT of the Fermi level. The rise with temperature and the value at 77 K are by Ziman's formula, which at 77 K lay 10 to 80% above the full Boltzmann equation in our tests.", "The mean free path isn't scaled to the converged plasma energy, and its convergence with the mesh for the Fermi surface wasn't checked. With an eighth of the points on the mesh for the Fermi surface, the resistivity comes out 1% lower, and the wire's differs by 1%. The full mesh's density of states is within 3% of the converged one. The phonons' own mesh wasn't refined. At q = (0.5, 0, 0) and q = (0.5, 0.5, 0.5) in the reciprocal axes of the cell that is given, where a distortion would double the primitive cell, the phonons are merely interpolated, so an instability there could be missed."]}, "run_times": {"this_property": ["PBEsol single point, 2 runs (12 atoms): 5 s (32 k-points) and 13 s (432 k-points) on 4 vCPUs.", "PBEsol relaxation (12 atoms, 128 k-points, 5 steps): 11 s on 4 vCPUs (Intel Xeon).", "PBEsol+SOC DFPT electron–phonon coupling with its ground state, Boltzmann resistivity and Eliashberg equations (12 atoms, 108 k-points, 4-point q-mesh, 2,048-point fine k- and q-mesh): 2.2 h on 60 vCPUs (Intel Xeon).", "Together these used 130 vCPU-hours."]}}